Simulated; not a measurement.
{"formula": "LiBr", "space_group": "Fm-3m", "property": "relaxed structure and ground state", "method": {"name": "LDA", "program": "dft", "in_general": "The crystal is relaxed with density functional theory in a plane-wave PAW code, using LDA, the local density approximation, with spin. DFT starts from a learned potential's guess (PET-MAD or PET-OMat) where that lies near the starting structure, and from the starting structure too where the guess goes far. A few collinear magnetic orders are tried wherever a moment survives, and the relaxation keeps the starting symmetry unless such an order lowers it. All this is at 0 K, for perfectly ordered crystals, without zero-point energy, spin–orbit coupling, a Hubbard U or long-range dispersion forces.", "caveats": ["Its PAW files were made for PBE, and in tests two programs' LDA formation energies typically differed by 0.01 eV per atom, and by 0.02 in oxides."]}, "values": {"volume_Å3_per_atom": 18.72, "density_g_per_cm3": 3.85, "formation_energy_eV_per_atom": -1.597, "band_gap_eV": 5.14, "least_direct_gap_eV": 5.14, "magnetic_order": "none"}, "structure": {"cell": {"a": 5.311}, "sites": [["Li", "4a", 0, 0, 0], ["Br", "4b", 0.5, 0.5, 0.5]], "relaxed_in": "LDA", "starting_structure": "a measured one from the Crystallography Open Database", "before_relaxation": {"space_group": "Fm-3m", "cell": {"a": 5.501}, "sites": [["Li", "4a", 0, 0, 0], ["Br", "4b", 0.5, 0.5, 0.5]]}}, "measured": ["Measured at an unlisted temperature: a = 5.501 Å (Wyckoff, Crystal Structures, volume 1, 1963; COD 9008664). The relaxed volume is 10.0% smaller."], "notes_on_the_results": {"notes": ["Relaxed LiBr: space group Fm-3m, 2 atoms in the primitive cell, 18.72 Å³ per atom, 3.85 g/cm³", "Neighbours: Li has 6 Br at 2.66 Å [LiBr₆ octahedron]. Br has 6 Li at 2.66 Å. The shortest Li–Li distance is 3.76 Å.", "Formation energy: −1.597 eV per atom, from bcc Li (space group Im-3m) and solid Br₂ (space group Cmce).", "Magnetism: no moments survive from a start with parallel spins.", "Band gap (LDA): 5.14 eV, direct, at Γ. The valence bands are as high at a point near k = (0.18, 0.18, 0), to within 0.01 eV. Here k is in the reciprocal axes of the conventional cell."]}, "run_times": {"this_calculation": ["LDA single point, 2 runs (2 atoms): 1 s (6×6×6 k-mesh, spin-polarised) and 1 s (1,024 k-points) on 4 vCPUs (Intel Xeon).", "LDA relaxation (2 atoms, 6×6×6 k-mesh, 5 steps): 1 s on 4 vCPUs (Intel Xeon).", "LDA single point with band energies, 2 runs (2 atoms, 6×6×6 k-mesh): 1 s (bands at 69 k-points) and 1 s (bands at 9 k-points) on 4 vCPUs (Intel Xeon).", "Together these used 20 vCPU-seconds."]}}